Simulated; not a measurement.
{"series": "Guests put into the same voids of amorphous W₆₄B₂₀N₁₆, in which only the guest changes", "guest": "W", "host": "amorphous W₆₄B₂₀N₁₆", "what": "One extra W atom, put in turn into each cell's roomiest void and the roomiest that lies 4.5 Å or more from that, and the lowest way that was found out of the place in which it comes to rest. That can be the site of a host atom, which it has pushed away. These are single hops, often uphill or with neighbours moving too, and not a path across the film.", "method": "Plane-wave PAW DFT in our DFT code, in neutral cells at the host's own lattice, with a Gaussian smearing of 0.1 eV and no vibrational terms. r²SCAN relaxed the atoms to about 0.025 eV/Å, and ran climbing-image elastic bands to 0.06, at the one k-point (¼, ¼, ¼) and without the program's default test that a top has only one unstable direction. Its energies are single points with a search for lower electronic states, on a shifted 2×2×2 mesh, with a smooth cutoff centred on 510 eV, and are extrapolated to no smearing. PBEsol and RPBE have the same structures, scaled to the host's volume in that functional, with no relaxation or search of their own, so a very low barrier can come out negative. They start from r²SCAN's state, or for a foreign guest from V to Ni afresh, with a moment on it.", "search": "The learned potential PET-MAD-S 1.6 let the guest fall, up to six times, to any lower state that it found within 2 Å or behind a barrier under 0.3 eV. It then pulled it in up to 16 directions until it rested in a well 2 Å or more away, and relaxed up to six of those paths. r²SCAN ran up to four of the lowest. From r²SCAN's start, another learned potential then made bands to up to 32 points around the guest, and r²SCAN ran up to three of the lowest. Where r²SCAN met a lower start, both searches proposed again from there, for up to six rounds in all. r²SCAN's lowest band from the last start that moves the guest 1.8 Å or more is given, with any that ends in a well preferred. In 1 of the voids a like guest's result pointed to a much lower path or site, so its path, or its whole structure with this guest in its place, was tried too, with more rounds from any lower start. ", "definitions": "The solution energy is the cell's with the guest, less the host's and that of an atom of the guest's element. Where the host relaxed to a lower state once the guest was taken out, that state is the reference (host_settled_by_eV). The barrier is the path's top over its start, and the top over the element is the sum of those two. Any settling of the glass along the path counts in its top and end. Where the guest's resting place includes the chief moves of a still lower state, which the same cell reached once a guest was taken out in another run, that one is the reference (host_settled_in_another_run_by_eV). An element's reference is its crystal, relaxed in each functional: body-centred cubic W. A rate is (kT/h) exp(−barrier/kT), with that prefactor assumed, for a guest that is already at the start. It ignores the hop back, and so is no rate of diffusion. Neighbours lie within 0.45 Å of the sum of the two covalent radii. Charges and volumes are Bader's, and are null where the program warned of unstable basins at or beside the guest, and for Be, whose charges proved erratic. Moments are Hirshfeld's, and in a host that is otherwise no magnet a small one on the cell alone may be an artefact. atoms_near lists those within 3.6 Å of the guest, by their x, y and z from it in Å. band is at the one k-point, and gives each image's distance of the guest from its start in Å, and its energy in eV. Of the other bands, an unfinished one was usually stopped as too high, so its top is no saddle, and one to no well ends under 0.05 eV below its top. band's_warnings are the program's own codes. estimated_change_at_a_relaxed_volume_eV comes from the pressures and the bulk modulus, and isn't included in any value.", "lab_check": "This missed its check. It rests on three loose measurements of Cu's activation energy, with a mark of 25% on average. The last probably includes the energy of solution, and our mean top over the element is 58% under it. We found no value that we could use for amorphous Ta–N, Ta–Si–N, Ti–Si–N, W–N or a carbide. In 32 scored cases in metallic glasses the same barrier was on average 53% off, and too low in all. So these single hops' barriers and rates shouldn't be taken for those of long-range diffusion. No solution energy was checked.", "known_errors": "Sites differ, so in nitrides and carbides a case's mean solution energy has a standard error of about 0.24 eV (34% of its typical size), and its mean barrier one of 0.23 eV (18%). In other hosts those are 0.16 eV (26%) and 0.18 eV (16%). A missed path leaves a barrier too high, and a missed site leaves a solution energy too high and usually its barrier too low. A settling of the glass that no run exposed counts as binding, and leaves a solution energy too low. The later rounds of the search lowered the first round's top by over 0.1 eV in 161 of 791 voids. In 5% of hops the motion across the top is chiefly the host's, so the barrier of the guest's own step may differ. In 15 cases, a search twice as hard from another seed moved 90 solution energies by a mean of 0.24 eV (31% of their mean size): 22 down and 14 up by over 0.1 eV, and at worst by 2.0. It moved 88 barriers by a mean of 0.29 eV (22% of their mean size): 22 down and 24 up by over 0.1 eV, and at worst by 2.5. It moved those 15 cases' mean barriers by a mean of 0.16 eV (12% of their mean size). Going from the one k-point to the mesh moved 1309 barriers of voids and vacancies by a mean of 0.05 eV (5% of their mean size), and a 3×3×3 mesh then moved 16 voids' barriers by a mean of 0.02 eV (1% of their mean size). VASP's r²SCAN, on the same structures, differed from 23 barriers by a mean of 0.005 eV (0.5% of their mean size). The test of a top's order left 13 voids' barriers unchanged, 12 of them in metallic glasses. Three more, in trial cells of nitrides, gave no comparison, as the repeat found a lower start. No larger cell was tried.", "the_host": {"cells": "3 periodic cells with no surface, chosen from four or five for a low energy and no strong Bragg peak, though so small a cell can be partly ordered or demixed. Learned potentials quenched them from the melt (NEP89, under 1 GPa, at about 10 and 200 K/ps; PET-MAD-S 1.6 at about 400 K/ps), with springs to keep hot anions from pairing. The learned PET-MAD-S 1.6 annealed each briefly and kept whichever of 630 or more local disturbances, swaps of unlike atoms among them, lowered it, and r²SCAN relaxed it to about zero stress. Such a glass can still settle further, and a deposited film can be more porous, less pure or crystalline.", "atoms_in_a_cell": {"B": 22, "N": 18, "W": 70}, "in_r²SCAN_without_spin": {"density_g_cm3": 16.06, "one_cell's_rough_bulk_modulus_GPa": 290, "states_at_the_Fermi_level_per_eV_and_atom": 0.43, "mean_Bader_charges_e": {"B": -0.95, "N": -1.54, "W": 0.7}}}, "over_the_voids": {"solution_energy_eV": {"count": 6, "r²SCAN's_range": [0.1, 1.35], "r²SCAN's_standard_error": 0.17, "methods'_agreement_beyond_0.05_eV": {"on_each_member's_sign": {"agree": 6, "disagree": 0}, "on_each_pair's_order": {"agree": 13, "disagree": 1, "too_close_to_tell": 1}}}, "barrier_eV": {"count": 6, "r²SCAN's_range": [1.72], "r²SCAN's_standard_error": 0.39, "methods'_agreement_beyond_0.05_eV": {"on_each_member's_sign": {"agree": 6, "disagree": 0}, "on_each_pair's_order": {"agree": 13, "disagree": 0, "too_close_to_tell": 2}}}, "top_over_the_element_eV": {"count": 6, "r²SCAN's_standard_error": 0.35, "methods'_agreement_beyond_0.05_eV": {"on_each_member's_sign": {"agree": 6, "disagree": 0}, "on_each_pair's_order": {"agree": 12, "disagree": 0, "too_close_to_tell": 3}}}}, "voids": [{"cell": 1, "solution_energy_eV": {"r²SCAN": 0.65, "PBEsol": 0.62, "RPBE": 0.73}, "barrier_eV": {"r²SCAN": 1.75, "PBEsol": 1.71, "RPBE": 1.58}, "top_over_the_element_eV": {"r²SCAN": 2.4, "PBEsol": 2.32, "RPBE": 2.31}, "end_over_start_eV": {"r²SCAN": -0.66, "PBEsol": -0.64, "RPBE": -0.68}, "log10_of_the_hop's_rate_per_s": {"100 °C": {"r²SCAN": -10.8, "PBEsol": -10.2, "RPBE": -8.5, "spread": 2.3}, "400 °C": {"r²SCAN": 0.0, "PBEsol": 0.4, "RPBE": 1.3, "spread": 1.3}}, "in_r²SCAN": {"start's_distance_from_the_void_Å": 0.2, "at_the_start": {"neighbours": {"N": {"count": 2, "shortest_Å": 1.97, "mean_Å": 2.04}, "W": {"count": 10, "shortest_Å": 2.58, "mean_Å": 2.91}}, "charge_e": 0.66, "volume_Å³": 14.3, "moment_μB": 0.0}, "host_atoms_displaced_over_1_Å_at_the_start": {"B": 2}, "rise_in_the_cell's_pressure_on_insertion_GPa": 3.65, "estimated_change_at_a_relaxed_volume_eV": {"solution_energy": -0.21, "barrier": -0.11}, "at_the_top": {"neighbours": {"B": {"count": 2, "shortest_Å": 2.57, "mean_Å": 2.71}, "N": {"count": 3, "shortest_Å": 1.99, "mean_Å": 2.26}, "W": {"count": 10, "shortest_Å": 2.55, "mean_Å": 3.08}}, "charge_e": 0.96, "volume_Å³": 15.5, "moment_μB": 0.0}, "moving_most_across_the_top": "the guest", "at_the_end": {"neighbours": {"B": {"count": 1, "shortest_Å": 2.41, "mean_Å": 2.41}, "N": {"count": 2, "shortest_Å": 2.11, "mean_Å": 2.11}, "W": {"count": 11, "shortest_Å": 2.59, "mean_Å": 2.96}}, "charge_e": 0.72, "volume_Å³": 14.3, "moment_μB": 0.0}, "jump_Å": 3.23, "neighbours_left_behind": 7, "other_atoms_that_moved_over_1_Å": ["W 2.5"], "band": [[0.0, 0.0], [0.1, 0.25], [0.1, 1.21], [0.1, 0.33], [0.1, 0.21], [0.1, 0.18], [0.9, 1.58], [1.7, 1.79], [2.2, 1.88], [2.7, 0.5], [3.2, -0.5]], "other_bands'_tops_eV": ["2.58 (unfinished)", "2.64 (unfinished)", "3.51 (unfinished)", "3.59 (unfinished)"], "moved_with_spin": false, "rise_in_the_cell's_pressure_from_start_to_top_GPa": 0.91}}, {"cell": 1, "took_the_site_of_a_host_atom": "B", "solution_energy_eV": {"r²SCAN": 0.47, "PBEsol": 0.15}, "end_over_start_eV": {"PBEsol": 3.35, "RPBE": 2.92}, "log10_of_the_hop's_rate_per_s": {"100 °C": {"r²SCAN": -44.1, "PBEsol": -48.2, "RPBE": -41.5, "spread": 6.7}, "400 °C": {"r²SCAN": -18.4, "PBEsol": -20.7, "RPBE": -17.0, "spread": 3.7}}, "host_settled_in_another_run_by_eV": {"r²SCAN": 0.1}, "in_r²SCAN": {"start's_distance_from_the_void_Å": 2.0, "at_the_start": {"neighbours": {"B": {"count": 2, "shortest_Å": 2.27, "mean_Å": 2.34}, "N": {"count": 1, "shortest_Å": 2.0, "mean_Å": 2.0}, "W": {"count": 10, "shortest_Å": 2.55, "mean_Å": 2.96}}, "charge_e": 0.59, "volume_Å³": 14.8, "moment_μB": 0.0, "atoms_near": "N -0.43 -1.27 1.49; B 2.10 -0.87 0.02; B -0.35 2.24 -0.82; W -0.62 2.01 1.44; W 1.91 1.86 -0.17; W 0.02 0.83 -2.61; W 0.37 -2.71 0.12; W -2.33 1.18 -1.00; W -2.30 -0.25 1.74; W 1.54 -1.58 -1.99; N -0.23 -1.16 -2.95; W 0.11 -0.46 3.30; W 1.94 1.43 2.46; W -2.50 -2.43 -0.37; N 2.08 -0.64 2.75"}, "host_atoms_displaced_over_1_Å_at_the_start": {"B": 1, "N": 1, "W": 1}, "rise_in_the_cell's_pressure_on_insertion_GPa": 3.19, "estimated_change_at_a_relaxed_volume_eV": {"solution_energy": -0.15, "barrier": -0.22}, "at_the_top": {"neighbours": {"B": {"count": 1, "shortest_Å": 2.06, "mean_Å": 2.06}, "N": {"count": 1, "shortest_Å": 2.01, "mean_Å": 2.01}, "W": {"count": 12, "shortest_Å": 2.54, "mean_Å": 3.06}}, "charge_e": 0.57, "volume_Å³": 14.3, "moment_μB": 0.0}, "moving_most_across_the_top": "the guest", "at_the_end": {"neighbours": {"B": {"count": 2, "shortest_Å": 2.24, "mean_Å": 2.47}, "N": {"count": 1, "shortest_Å": 2.02, "mean_Å": 2.02}, "W": {"count": 10, "shortest_Å": 2.5, "mean_Å": 2.87}}, "charge_e": 0.47, "volume_Å³": 14.4, "moment_μB": 0.0}, "jump_Å": 3.32, "neighbours_left_behind": 8, "other_atoms_that_moved_over_1_Å": ["W 2.0", "B 1.5"], "band": [[0.0, 0.0], [0.2, 0.55], [1.4, 1.83], [1.4, 1.86], [1.5, 2.32], [1.7, 2.29], [1.9, 2.28], [2.6, 4.12], [3.2, 4.0], [3.3, 3.28], [3.3, 3.14]], "band's_warnings": ["neb_end_point"], "other_bands'_tops_eV": ["4.20", "3.21 (to no well)", "3.77 (to no well)", "6.90 (unfinished)", "7.24 (unfinished)"], "moved_with_spin": false, "rise_in_the_cell's_pressure_from_start_to_top_GPa": 1.8}}, {"cell": 2, "solution_energy_eV": {"PBEsol": 0.18, "RPBE": 0.41}, "barrier_eV": {"PBEsol": 1.78, "RPBE": 1.75}, "top_over_the_element_eV": {"PBEsol": 1.96, "RPBE": 2.16}, "end_over_start_eV": {"PBEsol": 0.53, "RPBE": 0.53}, "log10_of_the_hop's_rate_per_s": {"100 °C": {"r²SCAN": -11.5, "PBEsol": -11.2, "RPBE": -10.8, "spread": 0.7}, "400 °C": {"r²SCAN": -0.3, "PBEsol": -0.2, "RPBE": 0.0, "spread": 0.3}}, "host_settled_by_eV": {"r²SCAN": 0.15}, "in_r²SCAN": {"start's_distance_from_the_void_Å": 1.4, "at_the_start": {"neighbours": {"B": {"count": 1, "shortest_Å": 2.21, "mean_Å": 2.21}, "N": {"count": 2, "shortest_Å": 1.98, "mean_Å": 2.0}, "W": {"count": 10, "shortest_Å": 2.6, "mean_Å": 2.93}}, "charge_e": 0.71, "volume_Å³": 14.1, "moment_μB": 0.0, "atoms_near": "N 1.06 1.59 -0.52; N 0.42 -0.95 -1.73; B 0.63 -1.64 1.33; W -0.07 0.16 2.59; W -2.12 1.47 0.49; W -0.15 -2.70 -0.66; W -1.41 -0.24 -2.48; W -2.62 -1.19 0.05; W 2.08 0.49 -1.95; W -0.27 2.24 -1.93; W 0.12 2.83 0.95; W 2.65 1.33 0.74; N 3.12 -0.99 -0.97; B -1.64 1.81 2.59"}, "host_atoms_displaced_over_1_Å_at_the_start": {"N": 1}, "rise_in_the_cell's_pressure_on_insertion_GPa": 2.97, "estimated_change_at_a_relaxed_volume_eV": {"solution_energy": -0.11, "barrier": 0.0}, "at_the_top": {"neighbours": {"B": {"count": 1, "shortest_Å": 2.15, "mean_Å": 2.15}, "N": {"count": 3, "shortest_Å": 2.02, "mean_Å": 2.21}, "W": {"count": 12, "shortest_Å": 2.62, "mean_Å": 3.19}}, "charge_e": 0.94, "volume_Å³": 14.7, "moment_μB": 0.0, "atoms_near": "N 0.25 1.90 -0.65; N -0.41 -0.63 -1.89; B -0.45 -1.62 1.33; N 2.20 -0.64 -1.15; W -1.02 0.39 2.39; W 1.94 1.77 0.52; W 1.23 0.88 -2.21; W -1.07 -2.41 -0.83; W -0.71 3.13 0.78; W -2.18 0.12 -2.48; W 3.06 -1.18 0.61; W -2.83 1.76 0.22; W -1.12 2.58 -2.06; W -3.42 -0.87 -0.09; W 1.87 -2.62 -1.52"}, "moving_most_across_the_top": "the guest", "at_the_end": {"neighbours": {"B": {"count": 1, "shortest_Å": 2.1, "mean_Å": 2.1}, "N": {"count": 3, "shortest_Å": 2.1, "mean_Å": 2.16}, "W": {"count": 8, "shortest_Å": 2.56, "mean_Å": 2.8}}, "charge_e": 0.84, "volume_Å³": 13.1, "moment_μB": 0.0}, "jump_Å": 1.84, "neighbours_left_behind": 6, "other_atoms_that_moved_over_1_Å": [], "band": [[0.0, 0.0], [0.1, 0.18], [0.4, 0.92], [0.9, 1.84], [1.3, 1.46], [1.5, 1.29], [1.6, 1.34], [1.6, 1.2], [1.7, 0.9], [1.8, 0.61], [1.8, 0.48]], "other_bands'_tops_eV": ["2.01", "2.03 (unfinished)", "3.40 (unfinished)", "3.61 (unfinished)"], "moved_with_spin": false, "rise_in_the_cell's_pressure_from_start_to_top_GPa": -0.05}}, {"cell": 2, "doubts": ["Some of these results are doubtful; see the notes after them."], "solution_energy_eV": {"r²SCAN": 1.35, "PBEsol": 1.0, "RPBE": 1.19}, "barrier_eV": {"r²SCAN": 1.72, "PBEsol": 1.7, "RPBE": 1.58}, "top_over_the_element_eV": {"r²SCAN": 3.07, "PBEsol": 2.7, "RPBE": 2.77}, "end_over_start_eV": {"r²SCAN": 0.8, "PBEsol": 0.88, "RPBE": 0.77}, "log10_of_the_hop's_rate_per_s": {"100 °C": {"r²SCAN": -10.4, "PBEsol": -10.1, "RPBE": -8.5, "spread": 1.9}, "400 °C": {"r²SCAN": 0.3, "PBEsol": 0.4, "RPBE": 1.3, "spread": 1.0}}, "host_settled_in_another_run_by_eV": {"r²SCAN": 0.15}, "in_r²SCAN": {"start's_distance_from_the_void_Å": 1.1, "at_the_start": {"neighbours": {"B": {"count": 1, "shortest_Å": 2.52, "mean_Å": 2.52}, "N": {"count": 1, "shortest_Å": 2.18, "mean_Å": 2.18}, "W": {"count": 11, "shortest_Å": 2.61, "mean_Å": 2.9}}, "charge_e": 0.27, "volume_Å³": 15.0, "moment_μB": 0.0}, "host_atoms_displaced_over_1_Å_at_the_start": {"B": 1, "W": 1}, "rise_in_the_cell's_pressure_on_insertion_GPa": 2.68, "estimated_change_at_a_relaxed_volume_eV": {"solution_energy": -0.09, "barrier": -0.07}, "at_the_top": {"neighbours": {"B": {"count": 1, "shortest_Å": 2.29, "mean_Å": 2.29}, "N": {"count": 1, "shortest_Å": 2.1, "mean_Å": 2.1}, "W": {"count": 10, "shortest_Å": 2.62, "mean_Å": 2.84}}, "charge_e": 0.29, "volume_Å³": 14.5, "moment_μB": 0.0, "atoms_near": "N -1.67 1.26 0.03; B 1.95 1.16 0.36; W -2.48 -0.60 -0.60; W 2.13 -1.49 0.44; W -0.02 2.58 -0.62; W 0.03 -1.00 2.46; W -0.30 -1.17 -2.47; W 2.08 0.37 -1.78; W 0.51 1.77 2.09; W -0.51 -2.83 0.02; W -2.28 0.50 1.99; B -2.09 0.26 -2.66; B 1.13 -2.81 1.92; W -0.29 1.40 -3.30"}, "moving_most_across_the_top": "W, 2.6 Å from the guest", "at_the_end": {"neighbours": {"B": {"count": 3, "shortest_Å": 2.29, "mean_Å": 2.33}, "W": {"count": 9, "shortest_Å": 2.63, "mean_Å": 2.85}}, "charge_e": 0.41, "volume_Å³": 15.3, "moment_μB": 0.0}, "jump_Å": 2.28, "neighbours_left_behind": 8, "other_atoms_that_moved_over_1_Å": ["W 2.5", "W 1.5", "N 1.2"], "band": [[0.0, 0.0], [0.1, 0.82], [0.1, 0.99], [0.3, 1.74], [0.4, 1.2], [0.9, 1.36], [2.3, 0.92]], "other_bands'_tops_eV": ["2.17", "2.28 (unfinished)", "2.82 (unfinished)", "2.82 (unfinished)", "2.98 (unfinished)"], "moved_with_spin": false, "rise_in_the_cell's_pressure_from_start_to_top_GPa": 0.82}, "notes_on_the_results": {"doubts": ["The motion across the top is chiefly that of other atoms, so the barrier of the hopping atom's own step may differ."]}}, {"cell": 3, "solution_energy_eV": {"r²SCAN": 0.1, "PBEsol": 0.06, "RPBE": 0.27}, "barrier_eV": {"r²SCAN": 2.69, "PBEsol": 2.64, "RPBE": 2.49}, "top_over_the_element_eV": {"r²SCAN": 2.79, "PBEsol": 2.71, "RPBE": 2.76}, "end_over_start_eV": {"r²SCAN": 2.59, "PBEsol": 2.54}, "log10_of_the_hop's_rate_per_s": {"100 °C": {"r²SCAN": -23.5, "PBEsol": -22.8, "RPBE": -20.8, "spread": 2.7}, "400 °C": {"r²SCAN": -7.0, "PBEsol": -6.6, "RPBE": -5.5, "spread": 1.5}}, "in_r²SCAN": {"start's_distance_from_the_void_Å": 1.3, "at_the_start": {"neighbours": {"B": {"count": 2, "shortest_Å": 2.19, "mean_Å": 2.28}, "N": {"count": 2, "shortest_Å": 2.09, "mean_Å": 2.19}, "W": {"count": 9, "shortest_Å": 2.72, "mean_Å": 3.01}}, "charge_e": 0.95, "volume_Å³": 14.1, "moment_μB": 0.0}, "host_atoms_displaced_over_1_Å_at_the_start": {"B": 3, "W": 2}, "rise_in_the_cell's_pressure_on_insertion_GPa": 2.37, "estimated_change_at_a_relaxed_volume_eV": {"solution_energy": -0.08, "barrier": -0.1}, "at_the_top": {"neighbours": {"B": {"count": 1, "shortest_Å": 2.48, "mean_Å": 2.48}, "N": {"count": 2, "shortest_Å": 1.97, "mean_Å": 2.0}, "W": {"count": 9, "shortest_Å": 2.42, "mean_Å": 2.98}}, "charge_e": 0.85, "volume_Å³": 15.4, "moment_μB": 0.0}, "moving_most_across_the_top": "the guest", "at_the_end": {"neighbours": {"B": {"count": 1, "shortest_Å": 2.44, "mean_Å": 2.44}, "N": {"count": 2, "shortest_Å": 2.02, "mean_Å": 2.03}, "W": {"count": 9, "shortest_Å": 2.49, "mean_Å": 2.95}}, "charge_e": 0.76, "volume_Å³": 15.3, "moment_μB": 0.0}, "jump_Å": 2.08, "neighbours_left_behind": 6, "other_atoms_that_moved_over_1_Å": ["N 1.0"], "band": [[0.0, 0.0], [0.2, 0.29], [0.7, 0.98], [1.0, 1.59], [1.4, 2.21], [1.8, 2.63], [2.1, 2.43]], "other_bands'_tops_eV": ["2.63", "3.12", "3.82", "3.98 (unfinished)", "4.16 (unfinished)", "4.62 (unfinished)"], "moved_with_spin": false, "rise_in_the_cell's_pressure_from_start_to_top_GPa": 1.17}}, {"cell": 3, "solution_energy_eV": {"r²SCAN": 0.73, "PBEsol": 0.49, "RPBE": 0.65}, "barrier_eV": {"r²SCAN": 2.31, "PBEsol": 2.31, "RPBE": 2.09}, "top_over_the_element_eV": {"r²SCAN": 3.03, "PBEsol": 2.8, "RPBE": 2.74}, "end_over_start_eV": {"r²SCAN": 1.42, "PBEsol": 1.69, "RPBE": 1.25}, "log10_of_the_hop's_rate_per_s": {"100 °C": {"r²SCAN": -18.3, "PBEsol": -18.4, "RPBE": -15.4, "spread": 3.0}, "400 °C": {"r²SCAN": -4.1, "PBEsol": -4.2, "RPBE": -2.5, "spread": 1.7}}, "in_r²SCAN": {"start's_distance_from_the_void_Å": 0.2, "at_the_start": {"neighbours": {"B": {"count": 2, "shortest_Å": 2.24, "mean_Å": 2.32}, "N": {"count": 2, "shortest_Å": 1.97, "mean_Å": 2.05}, "W": {"count": 8, "shortest_Å": 2.56, "mean_Å": 2.74}}, "charge_e": 0.73, "volume_Å³": 12.8, "moment_μB": 0.0, "atoms_near": "N -1.42 -0.72 1.15; N -0.58 -1.62 -1.25; B 1.45 -1.52 0.79; B 0.53 2.01 1.21; W 1.02 2.09 -1.07; W 2.18 -0.63 -1.31; W -1.80 1.42 -1.47; W 2.24 0.59 1.46; W -2.01 1.22 1.44; W -0.71 -2.61 0.55; W -0.03 -0.83 2.76; W -0.15 -0.40 -2.87; N -0.53 2.55 2.13; N -3.28 1.07 -0.17; N 2.72 1.28 -1.88"}, "host_atoms_displaced_over_1_Å_at_the_start": {"N": 1}, "rise_in_the_cell's_pressure_on_insertion_GPa": 2.56, "estimated_change_at_a_relaxed_volume_eV": {"solution_energy": -0.09, "barrier": -0.09}, "at_the_top": {"neighbours": {"B": {"count": 1, "shortest_Å": 2.22, "mean_Å": 2.22}, "N": {"count": 3, "shortest_Å": 1.87, "mean_Å": 2.08}, "W": {"count": 9, "shortest_Å": 2.62, "mean_Å": 3.07}}, "charge_e": 1.19, "volume_Å³": 13.7, "moment_μB": 0.0}, "moving_most_across_the_top": "the guest", "at_the_end": {"neighbours": {"B": {"count": 1, "shortest_Å": 2.36, "mean_Å": 2.36}, "N": {"count": 3, "shortest_Å": 1.86, "mean_Å": 1.97}, "W": {"count": 8, "shortest_Å": 2.66, "mean_Å": 3.02}}, "charge_e": 1.39, "volume_Å³": 13.1, "moment_μB": 0.0}, "jump_Å": 2.23, "neighbours_left_behind": 6, "other_atoms_that_moved_over_1_Å": ["W 2.3"], "band": [[0.0, 0.0], [0.1, 0.87], [0.3, 1.4], [1.3, 1.83], [1.5, 2.29], [2.0, 1.78], [2.2, 1.57]], "other_bands'_tops_eV": ["2.39", "2.58", "2.58 (unfinished)", "2.58 (unfinished)", "4.04 (unfinished)"], "moved_with_spin": false, "rise_in_the_cell's_pressure_from_start_to_top_GPa": 0.97}}], "run_times": ["a search for paths on the learned potential PET-MAD-S 1.6 (111 atoms): 4,087 s on 16 vCPUs (Intel Xeon).", "r²SCAN relaxations and elastic bands in our DFT code, for a guest in a void, 23 runs (111 atoms): 33 to 218 s each on one H100.", "searches for saddles and their ends with a learned potential, and not DFT, 11 runs (111 atoms): 53 to 164 s each on one shared H100.", "a search for paths on the learned potential PET-MAD-S 1.6, 5 runs (111 atoms): 939 to 2,647 s each on 4 vCPUs (AMD EPYC).", "searches for lower electronic states, and single points in r²SCAN, PBEsol and RPBE, in our DFT code, 7 runs (110 to 111 atoms): 47 to 87 s each on one H100.", "r²SCAN relaxation of an element's crystal in our DFT code (1 atoms): 9 s on 8 vCPUs (AMD EPYC).", "PBEsol relaxation of an element's crystal in our DFT code (1 atoms): 7 s on 8 vCPUs (AMD EPYC).", "RPBE relaxation of an element's crystal in our DFT code (1 atoms): 8 s on 8 vCPUs (AMD EPYC).", "searches for lower electronic states, and single points in r²SCAN, PBEsol and RPBE, in our DFT code, 3 runs (110 atoms): 34 to 39 s each on one H200."]}